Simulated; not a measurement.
{"formula": "RbAcSiTe4", "space_group": "P2_1/m", "property": "electric field gradients and quadrupole couplings", "method": {"name": "r²SCAN+rVV10", "program": "dft", "known_error": "In our tests on 74 crystals, 83 quadrupole couplings of various elements lay typically 10% from the measured ones, and within 25% four times in five, though small ones can be far off."}, "notes": ["The gradients are for atoms at rest. Vzz is the tensor's principal value of largest size. A coupling is the size of eQVzz/h, for the isotope's tabulated quadrupole moment Q (Stone, IAEA, INDC(NDS)-0833, 2021). A site's number counts its element's sites in the structure's order.", "Spin–orbit coupling is left out, which can move the gradients at and beside Te. In our tests it moved some heavy elements' by next to nothing, and Bi's in Bi₂Se₃ by over half.", "We haven't compared a gradient at Ac with measurement, so the known error doesn't cover it.", "The remaining notes are on the crystal's structure and ground state.", "The gap in r²SCAN+rVV10 is typically 20 to 30% too narrow, by our tests.", "With spin–orbit coupling a gap in r²SCAN+rVV10 is usually too narrow, so it needn't be nearer the real one than the gap without."], "structure": {"cell": {"a": 7.409, "b": 7.589, "c": 9.904, "beta": 108.37}, "sites": [["Rb", "2e", 0.238, 0.25, 0.4351], ["Ac", "2e", 0.2659, 0.25, 0.9456], ["Si", "2e", 0.7071, 0.25, 0.8101], ["Te", "2e", 0.8943, 0.25, 0.0713], ["Te", "2e", 0.9002, 0.25, 0.6453], ["Te", "4f", 0.4859, 0.509, 0.7658]], "relaxed_in": "r²SCAN+rVV10", "starting_structure": "a calculated one from the Alexandria database"}, "values": {"sites": {"Rb": {"Vzz_1e21_V_per_m2": 1.99, "asymmetry": 0.64, "Vzz_axis": "at 48° to its shortest bond (to Te)", "isotope": "87Rb", "quadrupole_coupling_size_MHz": 6.42, "highest_NQR_line_MHz": 3.42}, "Ac": {"Vzz_1e21_V_per_m2": -16.7, "asymmetry": 0.67}, "Si": {"Vzz_1e21_V_per_m2": 0.67, "asymmetry": 0.73}, "Te1": {"Vzz_1e21_V_per_m2": 40.1, "asymmetry": 0.04}, "Te2": {"Vzz_1e21_V_per_m2": 48.5, "asymmetry": 0.14}, "Te3": {"Vzz_1e21_V_per_m2": 41.7, "asymmetry": 0.02}}}, "ground_state": {"method": "r²SCAN+rVV10", "program": "dft", "energy_above_hull_meV_per_atom": 0, "magnetic_order": "none"}, "run_times": {"this_property": ["r²SCAN+rVV10 single point with electric field gradients (14 atoms, 72 k-points): 18 s on 16 vCPUs (Intel Xeon)."]}}